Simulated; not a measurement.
{"formula": "LiMnPO4", "space_group": "Pnma", "property": "refractive index and optical absorption", "method": {"name": "r²SCAN+U by independent particles, moved to HSE06's gap, without excitons, local fields, phonons or spin–orbit coupling", "program": "dft", "known_error": "We have no test on magnets, and in our tests on 54 other crystals with direct gaps over 1.2 eV, it missed the refractive index measured below the gap by 3% on average."}, "notes": ["In a magnet one shift for all transitions is crude, and those within an ion's own shell, which colour many such crystals, are missing.", "The onsets share the error of HSE06's gap. We have no test on such salts of divalent manganese, and in our tests on ten ionic halides without moments, to which it gave 4 to 6 eV, HSE06 was 1.1 to 2.6 eV narrower than the measured band gap.", "The remaining notes are on the crystal's structure and ground state.", "In our tests on oxides of divalent Mn or Ni, the gap in r²SCAN with a U was mostly too narrow, by up to 1.8 eV.", "r²SCAN+U can choose the wrong magnetic order, or give one to a crystal that really has none."], "structure": {"cell": {"a": 10.44, "b": 6.105, "c": 4.728}, "sites": [["Li", "4a", 0, 0, 0], ["Mn", "4c", 0.2192, 0.25, 0.47], ["P", "4c", 0.4091, 0.25, 0.9087], ["O", "4c", 0.046, 0.25, 0.7141], ["O", "4c", 0.4054, 0.25, 0.2311], ["O", "8d", 0.1603, 0.549, 0.2762]], "relaxed_in": "r²SCAN+U (U = 1.7 eV on Mn)", "starting_structure": "a measured one from the Crystallography Open Database"}, "values": {"refractive_index_at_long_wavelengths": 1.67, "electronic_permittivity": 2.79, "refractive_index_at_589_nm": 1.68, "refractive_index_at_589_nm_by_polarisation": {"along a": 1.69, "along b": 1.68, "along c": 1.69}, "birefringence_at_long_wavelengths": 0.007, "birefringence_at_589_nm": 0.006, "abbe_number": 67, "onset_of_direct_absorption_at_1_per_μm_eV": 6.15, "onset_above_band_gap_eV": 0.8, "onset_of_direct_absorption_at_10_per_μm_eV": 7.42, "direct_absorption_at_589_nm_per_μm": 0, "efficiency_of_an_ideal_solar_cell_0.5_μm_thick_by_direct_absorption_percent": 0.0}, "measured": ["Measured: refractive index 1.673 (lithiophilite, at 589 nm, middle principal value).", "Measured: refractive index 1.669 (lithiophilite, at 589 nm, least principal value).", "Measured: refractive index 1.669 (lithiophilite, olivine type, at 589 nm, least principal value, natural mineral).", "Measured: refractive index 1.673 (at 589 nm, greatest principal value).", "Measured: refractive index 1.666 (lithiophilite, at 589 nm, middle principal value).", "Measured: refractive index 1.673 (lithiophilite, olivine type, at 589 nm, middle principal value, natural mineral).", "Measured: size of the birefringence 0.01 (lithiophilite, single crystal, at 589 nm).", "Measured: size of the birefringence 0.014 (lithiophilite, at 589 nm, approximate maximum birefringence)."], "ground_state": {"method": "r²SCAN+U", "program": "dft", "energy_above_hull_meV_per_atom": 0, "magnetic_order": "antiferromagnetic"}, "notes_on_the_results": {"notes": ["Every transition is moved up by 1.06 eV, which makes the least direct gap 5.52 eV, as in HSE06. The band gap in HSE06 is 5.35 eV, and without phonons nothing is absorbed between the two.", "The transition across r²SCAN+U's least direct gap, at Γ, is forbidden or nearly so: its Kane energy 2|p|²/m is under 0.01 eV. The first transition at that point whose mean Kane energy is 1 eV or more lies 2.63 eV higher.", "Direct absorption that is under 1 per μm, but can still matter in a thick piece, begins at the least direct gap of 5.52 eV.", "Some polarisation reaches 1 per μm at 5.74 eV, and at 6.39 eV all of them do, a spread of 0.65 eV. By axis, it is first reached at 6.31 eV along a, 5.74 eV along b and 6.39 eV along c.", "Up to 13 eV, the mean ε₂, smoothed, has peaks of 0.80 at 7.6 eV, 2.8 at 11.0 eV and 3.0 at 12.6 eV."]}, "run_times": {"this_property": ["HSE06 single point with band energies (28 atoms, 16 k-points, bands at 4 k-points, spin-polarised): 64 s on 16 vCPUs (AMD EPYC).", "r²SCAN+U single point with independent-particle optics, 2 runs (28 atoms, 126 k-points, spin-polarised): 61 s (1 k-point for the optics, 64 empty bands) and 14 min (92 empty bands) on 16 vCPUs (AMD EPYC).", "Together these used 4.4 vCPU-hours."]}}